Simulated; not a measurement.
{"formula": "LaY15O24", "space_group": "C2", "property": "Seebeck coefficient against doping and temperature", "of": {"carriers": "holes"}, "method": {"name": "Boltzmann equation at a constant relaxation time, on r²SCAN's bands with spin–orbit coupling", "program": "The DFT code and BoltzTraP2 26.3.1", "known_error": "In our only tests with gaps over 1 eV in r²SCAN, on three oxides and TiCoSb, whose gaps reach 2.2 eV, it fell short of all 14 measured coefficients, typically by a third."}, "notes": ["BoltzTraP2 interpolated the bands from 144 k-points that symmetry leaves distinct, and misses further points near the edges by about 3 meV.", "Each mass is that of one parabolic band with as many holes and the same conductivity or Seebeck coefficient.", "The values without an axis are for grains of all orientations side by side. In so low a symmetry the axes are the conductivity's principal ones, which are found anew at each doping and temperature.", "While one sign of carrier conducts, the coefficient depends on how the relaxation time changes with energy, and not on its length. The second set of values has scattering in proportion to the density of states, which in doped crystals missed measurements by more, nearly always falling short, and sometimes had the wrong sign.", "Doping only moves the Fermi level in the static crystal's bands, which is crude at 10²¹ per cm³. Phonon drag and polarons are left out, and whether the crystal can be so doped or so heated isn't calculated.", "The remaining notes are on the crystal's structure and ground state.", "The gap in r²SCAN is typically 20 to 30% too narrow, by our tests."], "caution": "Some of these results are doubtful; see the notes after them.", "structure": {"cell": {"a": 15.03, "b": 10.663, "c": 10.654, "beta": 134.82}, "sites": [["La", "2a", 0, 0.0006, 0], ["Y", "2a", 0, 0.5058, 0], ["Y", "2b", 0, 0.4396, 0.5], ["Y", "2b", 0, 0.9404, 0.5], ["Y", "4c", 0.0324, 0.7202, 0.2847], ["Y", "4c", 0.0342, 0.2244, 0.7833], ["Y", "4c", 0.2473, 0.2197, 0.745], ["Y", "4c", 0.2476, 0.4712, 0.5282], ["Y", "4c", 0.2491, 0.4733, 0.033], ["Y", "4c", 0.2486, 0.7244, 0.7482], ["O", "4c", 0.1087, 0.0923, 0.7068], ["O", "4c", 0.1094, 0.3534, 0.0115], ["O", "4c", 0.1092, 0.5925, 0.5117], ["O", "4c", 0.1159, 0.8459, 0.2209], ["O", "4c", 0.117, 0.3217, 0.4773], ["O", "4c", 0.1201, 0.6255, 0.981], ["O", "4c", 0.1195, 0.8224, 0.7605], ["O", "4c", 0.1243, 0.1264, 0.2712], ["O", "4c", 0.1506, 0.5792, 0.2806], ["O", "4c", 0.151, 0.8633, 0.5222], ["O", "4c", 0.1537, 0.3634, 0.7831], ["O", "4c", 0.158, 0.0887, 0.0239]], "relaxed_in": "r²SCAN", "starting_structure": "a guess, made by putting other elements into another crystal's structure, and relaxing or resizing it with learned potentials"}, "values": {"net_doping_per_cm3": [1e+18, 1e+19, 1e+20, 1e+21], "seebeck_coefficient_microvolt_per_K": {"300 K": [730, 532, 334, 142], "600 K": [796, 598, 400, 204], "900 K": [838, 640, 442, 245]}, "seebeck_coefficient_with_scattering_by_density_of_states_microvolt_per_K": {"300 K": [672, 474, 280, 108], "600 K": [761, 563, 365, 173], "900 K": [807, 608, 410, 214]}, "seebeck_coefficient_by_axis_microvolt_per_K": {"best conducting": {"300 K": [725, 526, 328, 129], "600 K": [780, 582, 383, 185], "900 K": [820, 622, 423, 226]}, "second": {"300 K": [733, 535, 338, 150], "600 K": [802, 603, 405, 209], "900 K": [843, 644, 446, 249]}, "third": {"300 K": [742, 544, 347, 166], "600 K": [824, 626, 428, 233], "900 K": [865, 666, 468, 271]}}, "conductivity_over_relaxation_time_1e18_per_ohm_m_s": {"300 K": [0.0044, 0.044, 0.43, 3.7], "600 K": [0.0028, 0.028, 0.28, 2.5], "900 K": [0.0021, 0.021, 0.21, 1.9]}, "conductivity_over_relaxation_time_by_axis_1e18_per_ohm_m_s": {"best conducting": {"300 K": [0.0068, 0.068, 0.67, 5.6], "600 K": [0.004, 0.04, 0.39, 3.5], "900 K": [0.0027, 0.027, 0.27, 2.4]}, "second": {"300 K": [0.0039, 0.039, 0.39, 3.3], "600 K": [0.0026, 0.026, 0.26, 2.4], "900 K": [0.002, 0.02, 0.2, 1.8]}, "third": {"300 K": [0.0024, 0.024, 0.24, 2.1], "600 K": [0.0019, 0.019, 0.19, 1.8], "900 K": [0.0016, 0.016, 0.16, 1.5]}}, "fermi_level_below_the_valence_band_top_eV": {"300 K": [-0.16, -0.1, -0.04, 0.03], "600 K": [-0.38, -0.26, -0.14, -0.02], "900 K": [-0.62, -0.44, -0.26, -0.08]}, "conductivity_mass_in_electron_masses": {"300 K": [6.4, 6.4, 6.5, 7.6], "600 K": [10, 10, 10, 11], "900 K": [14, 14, 14, 15]}, "seebeck_mass_in_electron_masses": {"300 K": [6.3, 6.3, 6.2, 5.7], "600 K": [5.2, 5.2, 5.2, 5.0], "900 K": [4.8, 4.8, 4.8, 4.7]}, "highest_power_factor_over_relaxation_time_1e10_W_per_m_K2_s": {"300 K": 8.0, "600 K": 11, "900 K": 12}, "doping_at_that_power_factor_per_cm3": {"300 K": 6e+20, "600 K": 1e+21, "900 K": 1e+21}, "seebeck_coefficient_at_that_power_factor_microvolt_per_K": {"300 K": 186, "600 K": 204, "900 K": 245}, "gap_of_these_bands_eV": 4.51}, "ground_state": {"method": "r²SCAN", "program": "dft", "energy_above_hull_meV_per_atom": 7, "magnetic_order": "none"}, "notes_on_the_results": {"notes": ["The holes are so heavy that they may hop rather than move in bands, which the calculation assumes.", "The bands have a gap of 4.51 eV, against a gap of 4.52 eV without spin–orbit coupling. r²SCAN puts empty f bands too low and filled ones too high, so these results would be unreliable if the narrow f bands of La lay near a band edge, which this calculation doesn't tell.", "Within 0.3 eV of their top, the valence bands have maxima at a point near k = (0, 0.58, 0) (2 valleys), at a point near k = (0.58, 0, −0.62) (2 valleys, in one spin–orbit branch, 0.04 eV lower), at a point near k = (0.54, 0, −0.58) (2 valleys, in one spin–orbit branch, 0.06 eV lower), at a point near k = (0, 0.42, 0) (2 valleys, in one spin–orbit branch, 0.07 eV lower) and further off at other points. Here k is in the reciprocal axes of the conventional cell. Valleys with a barrier of under 15 meV between them count as one. Where the coupling parts the spins, a valley that is named for a point may lie beside it.", "The highest power factor is sought among the dopings of 10¹⁷ to 10²¹ per cm³ that give the coefficient the carriers' own sign, and leave the Fermi level within 0.5 eV of the gap. At 600 and 900 K it is still rising at one of those limits."]}, "run_times": {"this_property": ["r²SCAN+SOC single point with band energies, 3 runs (40 atoms, 24 k-points): from 58 s (bands at 24 k-points) to 3.0 min (bands at 47 k-points) on 16 vCPUs, summing to 6.8 min.", "BoltzTraP2, band interpolation and Boltzmann transport (40 atoms, 80 bands, 144 irreducible k-points): 12 s on 4 vCPUs (Intel Xeon).", "BoltzTraP2, band interpolation and search for valleys (40 atoms, 80 bands, 144 irreducible k-points): 3 s on 4 vCPUs (Intel Xeon).", "Together these used 1.8 vCPU-hours."]}}